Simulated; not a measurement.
{"formula": "Ca3Ir4In7", "space_group": "C2/m", "property": "plasma frequency and Fermi velocity", "method": {"name": "r²SCAN", "program": "The DFT code and BoltzTraP2 26.3.1", "known_error": "In our tests on 28 metals, its plasma frequencies missed the measured ones by 13% in the median and were mostly too high, most of all in the magnets Fe and FeSn, at 1.7 and 2.6 times the measured."}, "notes": ["BoltzTraP2 interpolated the bands from 1412 irreducible k-points. The sums over the Fermi surface are at 300 K, without spin–orbit coupling. The plasma frequency is Drude's, unscreened. All electrons are taken to have one mean free path λ, which isn't calculated. Correlations that make electrons heavier are left out."], "values": {"plasma_frequency_eV": 3.6, "rms_fermi_velocity_1e5_m_per_s": 4.99, "resistivity_times_mean_free_path_1e-16_ohm_m2": 20.1, "lowest_plasma_frequency_eV": 2.78, "highest_plasma_frequency_eV": 4.62, "resistivity_times_mean_free_path_along_best_axis_1e-16_ohm_m2": 12.5, "resistivity_times_mean_free_path_along_worst_axis_1e-16_ohm_m2": 32.8}, "structure": {"cell": {"a": 16.545, "b": 4.446, "c": 9.987, "beta": 122.75}, "sites": [["Ca", "2a", 0, 0, 0], ["Ca", "4i", 0.3056, 0, 0.2928], ["Ir", "4i", 0.1133, 0, 0.8233], ["Ir", "4i", 0.3345, 0, 0.7206], ["In", "2c", 0, 0, 0.5], ["In", "4i", 0.1656, 0, 0.4287], ["In", "4i", 0.3131, 0, 0.9691], ["In", "4i", 0.497, 0, 0.7249]], "relaxed_in": "r²SCAN", "starting_structure": "a calculated one from the Alexandria database"}, "ground_state": {"method": "r²SCAN", "program": "dft", "energy_above_hull_meV_per_atom": 77, "magnetic_order": "none"}, "notes_on_the_results": {"notes": ["The plasma frequency is 4.62 eV along b, 3.11 at 16° from [101] and 2.78 at 16° from [10−1], with a root mean square of 3.60. On their own k-mesh, these sums have 0.44 states per eV and atom at the Fermi level.", "The resistivity times λ is 12.5 × 10⁻¹⁶ Ω m² along b, 25.7 at 18° from the normal to the bc plane and 32.8 at 18° from c, with a harmonic mean of 20.1."]}, "run_times": {"this_property": ["r²SCAN single point with band energies, 8 runs (14 atoms, 144 k-points): from 24 s (bands at 85 k-points) to 1.9 min (bands at 320 k-points) on 16 vCPUs, summing to 7.6 min.", "BoltzTraP2, band interpolation and Boltzmann transport, 4 runs (14 atoms, 9 bands): from 3 s (85 irreducible k-points) to 10 s (1,412 irreducible k-points) on 4 vCPUs (Intel Xeon), summing to 20 s.", "Together these used 2.0 vCPU-hours."]}}